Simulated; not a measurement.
{"formula": "ZrIrAs", "space_group": "F-43m", "property": "spin–orbit splittings at the band edges", "method": {"name": "r²SCAN with spin–orbit coupling", "program": "dft", "known_error": "In our tests on 11 semiconductors with no atom heavier than tellurium, r²SCAN's split-off energies were typically 5% under the measured ones (in Carrier and Wei, arXiv:cond-mat/0403409), while its gaps are usually too narrow, and its spin splittings have had only one test against measurement (Sakano et al., arXiv:1205.3005)."}, "notes": ["The bands, and so the gap, were made self-consistent with spin–orbit coupling, with no atom moved.", "The remaining notes are on the crystal's structure and ground state.", "With spin–orbit coupling a gap in r²SCAN is usually too narrow, so it needn't be nearer the real one than the gap without."], "structure": {"cell": {"a": 6.123}, "sites": [["Zr", "4a", 0, 0, 0], ["Ir", "4c", 0.25, 0.25, 0.25], ["As", "4b", 0.5, 0.5, 0.5]], "relaxed_in": "r²SCAN", "starting_structure": "a calculated one from the Materials Project"}, "values": {"r²SCAN_gap_without_the_coupling_eV": 0.66, "r²SCAN_gap_with_the_coupling_eV": 0.48, "valence_top_at": "Γ", "conduction_bottom_at": "Γ", "valence_split_off_energy_eV": 0.66, "valence_spin_splitting_meV": 0, "conduction_spin_splitting_meV": 0, "conduction_spin_splitting_coefficient_α_eV_Å": "under 0.05"}, "ground_state": {"method": "r²SCAN", "program": "dft", "energy_above_hull_meV_per_atom": 0, "magnetic_order": "none"}, "notes_on_the_results": {"notes": ["Without the coupling, the valence edge at Γ is a threefold level. With it, the edge there is fourfold, counting spins, and a twofold level lies 663 meV lower, which is the split-off energy.", "Without the coupling, the conduction edge isn't a threefold level that lies clear of the other bands, so it gets no split-off energy.", "Spins at the valence edge: the band's two branches lie within 1 meV of each other. At Γ the level is fourfold, or nearly, so no one linear coefficient describes it. In the directions that were tried, a step of 0.004 Å⁻¹ parts the two levels nearest the gap as an α of up to 0.09 eV Å would, which doesn't count.", "Spins at the conduction edge: the band's two branches lie within 1 meV of each other. Near Γ they have no splitting that is linear in k, or one with a coefficient under 0.05 eV Å.", "The remaining notes are on the crystal's structure and ground state.", "At its size, the gap in r²SCAN is typically 20 to 40% too narrow, by our tests, and can be under half the real one."]}, "run_times": {"this_property": ["r²SCAN+SOC single point with band energies (3 atoms, 7×7×7 k-mesh, with a search for the band edges over many further k-points): 11 s on 4 vCPUs (AMD EPYC)."]}}